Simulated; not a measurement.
{"formula": "Ti2IrSe6", "space_group": "C2/m", "property": "relaxed structure and formation energy", "method": {"name": "r²SCAN+rVV10", "program": "dft", "known_error": "On layered crystals in our tests, it missed measured formation enthalpies by 0.08 eV per atom and volumes by 1.9% on average. Its competing phases and elements may have used any of our builds. Put on one zero, their energies agreed within 0.13 meV per atom in nine of ten, but about one magnetic run in fifty ended in another state."}, "notes": ["A learned potential took the relaxation's first steps, and DFT finished it. No distortion of lower symmetry was looked for, except any that an order of spins or orbitals brings, so the crystal may be unstable against one.", "The values with spin–orbit coupling rest on a further run, with no atom moved. All the others leave it out.", "The hull is built from a list of measured and predicted phases of these elements, in the same method. Most of those were relaxed by a learned potential and then loosely by DFT, which in a few left the potential's cell as it was.", "In our tests the cohesive energies of 22 transition metals missed by 0.4 eV per atom on average, and a compound carries its elements' errors in proportion.", "The states at the Fermi level are averaged over about 0.1 eV.", "A label such as Se1 counts that element's sites, in the structure's order.", "Our list of phases has no other structure of this formula, so none was compared."], "structure": {"cell": {"a": 15.949, "b": 3.555, "c": 7.394, "beta": 111.23}, "sites": [["Ti", "4i", 0.344, 0, 0.6884], ["Ir", "2a", 0, 0, 0], ["Se", "4i", 0.1683, 0, 0.0805], ["Se", "4i", 0.1666, 0, 0.5681], ["Se", "4i", 0.4933, 0, 0.2346]], "relaxed_in": "r²SCAN+rVV10", "before_relaxation": {"source": "a calculated one from the Alexandria database", "space_group": "C2/m", "cell": {"a": 16.796, "b": 3.559, "c": 7.946, "beta": 115.77}, "sites": [["Ti", "4i", 0.3456, 0, 0.6913], ["Ir", "2a", 0, 0, 0], ["Se", "4i", 0.166, 0, 0.0925], ["Se", "4i", 0.17, 0, 0.5564], ["Se", "4i", 0.4948, 0, 0.222]]}}, "values": {"formation_energy_eV_per_atom": -0.971, "energy_above_hull_meV_per_atom": 36, "cohesive_energy_eV_per_atom": 4.71, "band_gap_eV": 0.0, "states_at_fermi_level_per_eV_per_atom": 0.23, "unenhanced_sommerfeld_coefficient_mJ_per_K2_per_mol_of_atoms": 0.55, "density_g_per_cm3": 6.47, "volume_Å3_per_atom": 21.71, "magnetic_order": "none", "formation_energy_with_spin_orbit_eV_per_atom": -0.97, "band_gap_with_spin_orbit_eV": 0.0, "states_at_fermi_level_with_spin_orbit_per_eV_per_atom": 0.24, "dimensions_of_bonding": 2, "is_polar": false, "nearest_neighbours_Å": {"Ti–Se": 2.45, "Ir–Se": 2.51}, "neighbours": {"Ti": "6 Se at 2.45 to 2.64 Å and 2 Ir at 3.24 Å [TiSe₆ octahedron, angles 84 to 100°]", "Ir": "6 Se (4 at 2.51 and 2 at 2.53 Å) and 4 Ti at 3.24 Å [IrSe₆ octahedron, angles 82 to 98°]", "Se1": "2 Ti at 2.52 Å and 1 Ir at 2.53 Å", "Se2": "3 Ti (2 at 2.56 and 1 at 2.64 Å)", "Se3": "1 Ti at 2.45 Å and 2 Ir at 2.51 Å"}, "shortest_distances_of_other_pairs_Å": {"Ti–Ti": 3.55, "Ir–Ir": 3.55}, "lowest_mixture_of_other_formulas": [{"formula": "TiSe2", "space_group": "P-3m1", "share_of_atoms": 0.667, "formation_energy_eV_per_atom": -1.304, "structure_is_from": "the Materials Project"}, {"formula": "IrSe2", "space_group": "Pnma", "share_of_atoms": 0.333, "formation_energy_eV_per_atom": -0.414, "structure_is_from": "the Materials Project"}], "energy_above_that_mixture_meV_per_atom": 36}, "notes_on_the_results": {"notes": ["Through its 6 Se, Ti shares edges with 4 Ti and 2 Ir. Through its 6 Se, Ir shares edges with 4 Ti and 2 Ir.", "The strongest bonds, judged by their lengths, form layers, and the shortest contact between those is Se–Se at 3.69 Å.", "The formation energy is relative to ω-Ti (lower in r²SCAN+rVV10 than its usual form), fcc Ir and trigonal Se.", "No lower state came from starting with parallel spins."]}, "run_times": {"relaxation_and_ground_state": ["The learned potential PET-MAD, first guess at the structure, which DFT may not use (9 atoms): 16 s on 4 vCPUs (AMD EPYC).", "r²SCAN+rVV10 single point, 2 runs (9 atoms): 12 s (160 k-points, light settings) and 16 s (60 k-points, spin-polarised) on 4 vCPUs (AMD EPYC).", "r²SCAN+rVV10 single point, 2 runs (9 atoms, 160 k-points, spin-polarised, light settings): 8 to 10 s each on 16 vCPUs (AMD EPYC).", "r²SCAN+rVV10 relaxation, 2 runs (9 atoms): 19 s (525 k-points, 4 steps) and 21 s (192 k-points, 9 steps) on 16 vCPUs (AMD EPYC).", "r²SCAN+rVV10 single point with band energies (9 atoms, 240 k-points, bands at 386 k-points): 18 s on 16 vCPUs (AMD EPYC).", "r²SCAN+rVV10 single point with density of states (9 atoms, 96 k-points, 768-point k-mesh for the density of states): 14 s on 16 vCPUs (AMD EPYC).", "r²SCAN+rVV10+SOC single point with density of states (9 atoms, 96 k-points, 768-point k-mesh for the density of states): 38 s on 16 vCPUs (AMD EPYC).", "Together these used 37 vCPU-minutes."]}}